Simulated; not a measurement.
{"formula": "Sc5GaAl2", "space_group": "I4/mcm", "property": "relaxed structure and formation energy", "method": {"name": "r²SCAN", "program": "dft", "known_error": "On alloys and other crystals with few anions or none in our tests, it missed measured formation enthalpies by 0.05 eV per atom and volumes by 1.5% on average. Its competing phases and elements may have used any of our builds. Put on one zero, their energies agreed within 0.13 meV per atom in nine of ten, but about one magnetic run in fifty ended in another state."}, "notes": ["A learned potential took the relaxation's first steps, and DFT finished it. No distortion of lower symmetry was looked for, except any that an order of spins or orbitals brings, so the crystal may be unstable against one.", "The hull is built from a list of measured and predicted phases of these elements, in the same method. Most of those were relaxed by a learned potential and then loosely by DFT, which in a few left the potential's cell as it was.", "In our tests the cohesive energies of 22 transition metals missed by 0.4 eV per atom on average, and a compound carries its elements' errors in proportion.", "The states at the Fermi level are averaged over about 0.1 eV.", "A label such as Sc1 counts that element's sites, in the structure's order.", "The formation energy is relative to hcp Sc (ferromagnetic in r²SCAN, unlike the real metal; the moments lower that metal by about 40 meV per Sc atom), α-Ga and fcc Al.", "Our list of phases has no other structure of this formula, so none was compared."], "structure": {"cell": {"a": 7.525, "c": 11.893}, "sites": [["Sc", "4c", 0, 0, 0], ["Sc", "16l", 0.1602, 0.6602, 0.154], ["Ga", "4a", 0, 0, 0.25], ["Al", "8h", 0.3675, 0.8675, 0]], "relaxed_in": "r²SCAN", "before_relaxation": {"source": "a calculated one from the Alexandria database", "space_group": "I4/mcm", "cell": {"a": 7.544, "c": 11.895}, "sites": [["Sc", "4c", 0, 0, 0], ["Sc", "16l", 0.1588, 0.6588, 0.1541], ["Ga", "4a", 0, 0, 0.25], ["Al", "8h", 0.3654, 0.8654, 0]]}}, "values": {"formation_energy_eV_per_atom": -0.407, "energy_above_hull_meV_per_atom": 65, "cohesive_energy_eV_per_atom": 4.18, "band_gap_eV": 0.0, "states_at_fermi_level_per_eV_per_atom": 0.9, "unenhanced_sommerfeld_coefficient_mJ_per_K2_per_mol_of_atoms": 2.12, "density_g_per_cm3": 3.44, "volume_Å3_per_atom": 21.04, "magnetic_order": "none", "dimensions_of_bonding": 3, "is_polar": false, "nearest_neighbours_Å": {"Al–Al": 2.82, "Sc–Al": 2.87, "Sc–Ga": 2.97}, "neighbours": {"Sc1": "4 Al at 2.94 Å, 2 Ga at 2.97 Å and 8 Sc at 3.37 Å", "Sc2": "3 Al at 2.87 Å, 7 Sc at 2.98 to 3.66 Å and 2 Ga at 3.05 Å", "Ga": "10 Sc (2 at 2.97 and 8 at 3.05 Å)", "Al": "1 Al at 2.82 Å and 8 Sc (6 at 2.87 and 2 at 2.94 Å)"}, "lowest_mixture_of_other_formulas": [{"formula": "Sc2Al", "space_group": "P6_3/mmc", "share_of_atoms": 0.562, "formation_energy_eV_per_atom": -0.376, "structure_is_from": "the Materials Project"}, {"formula": "Sc3Ga2", "space_group": "I4/mcm", "share_of_atoms": 0.312, "formation_energy_eV_per_atom": -0.643, "structure_is_from": "the Materials Project"}, {"formula": "ScAl", "space_group": "Pbam", "share_of_atoms": 0.125, "formation_energy_eV_per_atom": -0.479, "structure_is_from": "OQMD"}], "energy_above_that_mixture_meV_per_atom": 65}, "notes_on_the_results": {"notes": ["No lower state came from starting with parallel or opposed spins. The first, coarse run had moments, which died in the relaxation."]}, "run_times": {"relaxation_and_ground_state": ["The learned potential PET-MAD, first guess at the structure, which DFT may not use (16 atoms): 9 s on 4 vCPUs (Intel Xeon).", "r²SCAN single point, 7 runs (16 atoms): from 15 s (128 k-points, light settings) to 30 s (128 k-points, spin-polarised, light settings) on 4 vCPUs (AMD EPYC), summing to 2.7 min.", "r²SCAN single point, 9 runs (16 atoms): from 10 s (7×7×7 k-mesh) to 26 s (128 k-points, spin-polarised, light settings) on 16 vCPUs (AMD EPYC), summing to 2.6 min.", "r²SCAN relaxation, 2 runs (16 atoms, 5×5×5 k-mesh, spin-polarised, 6 steps): 26 to 28 s each on 16 vCPUs (AMD EPYC).", "r²SCAN single point with band energies (16 atoms, 128 k-points, bands at 70 k-points): 11 s on 16 vCPUs (AMD EPYC).", "Together these used 70 vCPU-minutes."]}}